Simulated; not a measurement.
{"formula": "CuNi2O4", "space_group": "Fd-3m", "property": "electric field gradients and quadrupole couplings", "method": {"name": "r²SCAN+U (U = 2.4 eV on Ni)", "program": "our DFT code", "known_error": "In our tests on 74 crystals, none a known magnet or with a U, 83 quadrupole couplings lay typically 10% from the measured ones, but small ones can be far off, and in four salts with nearly degenerate d orbitals Fe's Mössbauer splittings were mostly 1.6 to 3 times too large."}, "notes": ["The gradients are for atoms at rest. Vzz is the tensor's principal value of largest size. A coupling is the size of eQVzz/h, for the isotope's tabulated quadrupole moment Q (Stone, IAEA, INDC(NDS)-0833, 2021).", "The gradient at Ni is less sure than the known error says. In our repeats of gradients over 0.3 × 10²¹ V/m² that passed our other checks, our DFT code's and VASP's sizes differed by over a quarter at 17 of 48 sites of Ni and 12 of 44 of Ir, against 4% of all others.", "The gradients are those of the magnetic state, whose order, uneven filling of the orbitals or slight distortion can give a site a gradient or an asymmetry that the structure's symmetry forbids. Where it makes a site's atoms differ, the largest is given. An NQR line leaves out the hyperfine field of that order, which would split it.", "The remaining notes are on the crystal's structure and ground state.", "r²SCAN binds monovalent Cu in oxides too weakly against divalent Cu and the metal, by about 0.1 eV for each Cu atom in our test against measurement. So it makes Cu₂O unstable against CuO and Cu, though the real one is stable.", "r²SCAN+U can choose the wrong magnetic order, or give one to a crystal that really has none."], "caution": "Some of these results are doubtful; see the notes after them.", "structure": {"origin_choice": 2, "cell": {"a": 8.162}, "sites": [["Cu", "8a", 0.125, 0.125, 0.125], ["Ni", "16d", 0.5, 0.5, 0.5], ["O", "32e", 0.2602, 0.2602, 0.2602]], "relaxed_in": "r²SCAN+U (U = 2.4 eV on Ni)", "starting_structure": "a calculated one from the Materials Project"}, "values": {"sites": {"Cu": {"Vzz_1e21_V_per_m2": 0.0}, "Ni": {"Vzz_1e21_V_per_m2": 0.02}, "O": {"Vzz_1e21_V_per_m2": 1.9, "asymmetry": 0.0, "Vzz_axis": "along ⟨111⟩ (towards a neighbouring Cu)", "isotope": "17O", "quadrupole_coupling_size_MHz": 1.18, "highest_NQR_line_MHz": 0.353}}}, "ground_state": {"method": "r²SCAN+U", "program": "our DFT code", "energy_above_hull_meV_per_atom": 28, "magnetic_order": "ferrimagnetic"}, "notes_on_the_results": {"notes": ["Among the atoms of O, Vzz lies along 4 different directions.", "By Löwdin's projections, O's p orbital along the axis of Vzz holds 1.67 electrons, and the two across it 1.69 each on average. These counts move charge from anions to cations, so they compare only between sites with like neighbours, and to about 0.03 electron. In our tests an imbalance of under 0.2 electron followed the gradient poorly.", "At Ni, a coarser mesh of k-points may change the gradient by up to a quarter, or by 0.04 × 10²¹ V/m² where it is small.", "At Ni the asymmetry comes out as 0.00, and 61Ni's coupling and highest NQR line as 0.061 and 0.031 MHz. Only Vzz is given as a value, and it shows only that the gradient is near zero, since in a metal so small a one may be mostly the k-mesh's noise.", "The remaining notes are on the crystal's structure and ground state.", "The electrons with a U may settle in several states, and this is the lowest that a search found in this cell.", "The crystal comes out as a metal with its U, which suits insulators: a U favours moments, and an order of charges or orbitals that would open a gap can be missed."]}, "run_times": {"this_property": ["Our DFT code, r²SCAN+U single point with electric field gradients (14 atoms, 11×11×11 k-mesh, spin-polarised): 19 s on 16 vCPUs (AMD EPYC).", "Our DFT code, r²SCAN+U single point with electric field gradients (14 atoms, 9×9×9 k-mesh, spin-polarised): 38 s on 4 vCPUs (AMD EPYC).", "Our DFT code, r²SCAN+U single point (14 atoms, 9×9×9 k-mesh, spin-polarised): 51 s on 4 vCPUs (AMD EPYC).", "Together these used 11 vCPU-minutes."]}}